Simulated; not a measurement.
{"material": "amorphous SiO₂/largely crystalline HfO₂ with an oxide layer of 50% Sm and 50% V", "family": "dipole layers between amorphous silica and largely crystalline hafnia", "design": {"dopant": "Sm", "codopant": "V", "share": 50}, "added_cations_1e14_per_cm2": {"Sm": 3.63, "V": 3.63}, "method": "Learned potentials made this structure. NEP89 quenched the two films, and PET-MAD relaxed them, and then, with every mass set to 25 u, melted the middle of the stack at 5000 K, held it at 3200 K for 4.5 ps, cooled it to 1400 K in 9 ps and then to 100 K, and relaxed it. r²SCAN in our DFT code at 500 eV (PAW, Γ point, dipole correction) then relaxed it for up to 12 steps, towards 0.12 eV/Å. Atoms tagged 0 stayed where the potentials put them, and those tagged 2 moved as one body. The undoped stacks' and crystalline oxides' values were calculated beforehand in our DFT code, with the same PAW files. A threshold shift is the vacuum step of a blank, which is the same stack with a layer of HfO₂, less this stack's. The learned potential is poor for open 4f shells, so it melted Y in place of Sm, and only the DFT relaxation tells the two apart. There Sm is trivalent, with its 4f electrons held in the core, so their levels are left out of the gap.", "check_against_measurements": "This method missed its check: for six elements, differences between mean shifts were 0.32 V off, where 0.25 was allowed and predicting no change gives 0.44. That supports a large change's direction, and not its size. The other quantities are unchecked. No measured shift was compared for Sm. No measured shift was compared for V.", "limits": "There is no silicon channel, gate metal or fixed charge, and the layer was put at the interface by hand. The potentials have no explicit long-range electrostatics. PET-MAD's energies favour large dipoles more than r²SCAN's do, so it probably exaggerates differences between layers. The slab's free faces can set its gap. The melt's height is fixed by an assumed volume for each oxide, which the added thickness mostly repeats.", "note": "This is one small glass. Its step scatters from glass to glass by 0.6 to 1.2 V, depending on the layer, so only the mean of many is a prediction. A state's shares are as our DFT code divides it among the atoms, and another division would give other shares.", "caution": "Some of these results are doubtful; see the notes after them.", "zero_of_the_shifts": "The blank only adds HfO₂ to HfO₂, which should shift nothing, yet its vacuum step lies 0.26 ± 0.05 V from that of the stack with no layer, for an unknown cause. So the zero of these shifts is unsure by about that much, and those from the blank were mostly more negative than the measured ones. This layer's mean shift is negative from the blank and positive from the stack with no layer, so the calculation doesn't show which way it moves a threshold.", "threshold_shift_of_all_cells_V": {"mean": -0.241, "standard_error": 0.066, "cells": 127, "mean_from_the_stack_with_no_layer": 0.026}, "r2SCAN": {"vacuum_step_hafnia_less_silica_eV": -1.843, "slab_gap_eV": 2.724, "highest_filled_state_shares": {"O": 0.95, "Si": 0.03, "Hf": 0.0, "Sm": 0.01, "V": 0.0}, "lowest_empty_state_shares": {"O": 0.27, "Si": 0.0, "Hf": 0.01, "Sm": 0.01, "V": 0.71}, "threshold_shift_V": 0.429, "largest_force_left_eV_per_angstrom": 0.316, "dopants": {"Sm": {"effective_coordination_number": 5.08, "oxygen_bond_angstrom": 2.307, "share_of_its_oxygens_on_Si": 0.18, "share_of_its_oxygens_on_Hf": 0.47}, "V": {"effective_coordination_number": 3.78, "oxygen_bond_angstrom": 1.701, "share_of_its_oxygens_on_Si": 0.07, "share_of_its_oxygens_on_Hf": 0.36}}, "Si_O_Si_bridges": 46, "oxygens_on_one_Si": 4, "O_O_bonds": 0}, "structure_from_the_learned_potentials": {"cell_angstrom": [10.5, 10.5, 30.0], "elements": "O O O O O Si Si O Si Si Si O Si Si O O O Si O Si Si O O Si Si Si O O O O O Si O O O O O O O O Si O O O Si O O O O O O O O Si O O O Si Si O Si Si Si O Si O Si O O O O O Hf O O O Hf O Hf O O O O O O O Hf O O O Hf Hf O O O O Hf O O O O O O Hf Hf O Hf O Hf O O Hf O O Hf Hf O O Hf O Hf O Hf O Hf O Hf O O Hf O Hf O O Hf O O O O O O O Hf Hf O O O Sm V Sm O O V Sm O O O O O O O O O V V O O Sm", "tags": "101011000000111100101101001100010011001110100001010111001011010010110110211222221212112212212221212111111112222111222112211211122212121221211211111111111111111111111111", "positions_angstrom": [[9.694, 7.238, 10.634], [6.463, 9.793, 5.426], [8.227, 5.877, 12.385], [7.145, 3.904, 5.806], [2.975, 4.294, 12.637], [9.357, 0.725, 9.202], [5.062, 9.721, 6.264], [4.737, 3.018, 6.349], [2.286, 0.317, 6.343], [1.471, 7.931, 7.612], [6.609, 5.971, 8.699], [3.157, 4.156, 8.079], [2.048, 5.439, 11.962], [9.55, 5.81, 11.414], [1.231, 8.152, 9.229], [4.89, 3.303, 14.164], [5.326, 6.929, 8.324], [5.747, 4.28, 6.541], [2.571, 6.799, 12.566], [3.699, 2.698, 7.539], [0.197, 8.528, 10.44], [4.797, 2.891, 11.362], [3.79, 0.089, 5.707], [4.546, 3.851, 12.672], [8.681, 3.822, 6.374], [6.807, 9.943, 8.693], [9.909, 9.904, 9.989], [5.517, 10.236, 12.171], [4.597, 8.189, 6.154], [6.177, 4.528, 8.092], [0.676, 4.201, 8.718], [3.876, 2.077, 10.271], [8.748, 3.639, 7.994], [8.982, 10.395, 5.486], [8.525, 9.006, 15.248], [6.703, 5.889, 10.279], [1.889, 9.407, 7.055], [8.011, 6.479, 7.978], [9.807, 2.126, 9.896], [7.712, 0.734, 9.146], [2.148, 4.198, 9.339], [4.516, 2.015, 8.758], [5.608, 5.123, 12.571], [9.978, 0.842, 7.702], [9.97, 1.032, 6.087], [5.452, 10.163, 7.803], [8.366, 7.775, 5.663], [2.434, 2.831, 10.164], [2.732, 6.909, 7.36], [0.843, 8.713, 11.925], [0.962, 0.732, 5.479], [3.563, 1.125, 13.331], [3.57, 0.564, 10.732], [2.005, 8.25, 13.017], [9.45, 2.54, 5.727], [2.49, 1.681, 7.217], [6.256, 7.637, 12.197], [7.912, 9.303, 6.004], [6.578, 9.143, 11.699], [6.629, 9.102, 10.068], [9.066, 6.73, 6.718], [6.684, 6.11, 11.87], [4.341, 6.862, 7.014], [4.889, 5.607, 6.11], [3.92, 0.045, 12.232], [9.337, 5.275, 6.036], [9.748, 3.622, 9.253], [7.921, 9.625, 12.54], [0.046, 7.358, 7.048], [2.328, 5.437, 10.348], [9.206, 4.629, 10.373], [7.828, 9.237, 7.638], [9.562, 9.434, 23.035], [0.94, 3.772, 19.983], [3.681, 3.923, 18.813], [0.175, 0.684, 22.755], [6.894, 7.683, 24.126], [5.742, 2.434, 24.565], [4.303, 2.432, 23.045], [2.934, 9.425, 24.507], [3.792, 2.326, 20.828], [0.49, 5.934, 24.571], [9.55, 7.791, 18.882], [5.743, 5.937, 24.565], [7.016, 6.088, 16.807], [9.23, 2.398, 20.797], [6.894, 4.184, 24.131], [2.933, 5.928, 24.519], [4.109, 9.483, 20.897], [0.176, 4.182, 22.758], [9.559, 2.434, 23.037], [2.798, 7.491, 20.31], [2.897, 0.682, 22.56], [5.423, 4.182, 22.749], [2.934, 2.424, 24.524], [1.502, 6.003, 20.81], [9.561, 5.934, 23.034], [2.498, 1.363, 16.375], [0.49, 2.431, 24.575], [9.47, 2.197, 16.952], [6.797, 6.206, 20.267], [1.616, 9.234, 20.411], [2.024, 5.351, 15.563], [5.203, 2.639, 18.879], [0.222, 5.685, 19.272], [6.666, 2.61, 20.522], [0.043, 9.658, 19.224], [5.424, 7.68, 22.74], [4.305, 5.93, 23.044], [2.9, 7.67, 22.559], [8.181, 2.438, 24.503], [8.076, 7.776, 20.412], [3.764, 9.587, 16.362], [4.054, 5.916, 20.874], [1.642, 7.679, 24.144], [1.641, 4.179, 24.151], [8.15, 4.184, 22.546], [10.276, 3.788, 14.909], [5.686, 6.325, 18.348], [8.15, 0.688, 22.546], [6.891, 0.684, 24.128], [9.299, 5.994, 20.858], [2.72, 0.536, 20.509], [8.181, 9.434, 24.496], [2.804, 4.279, 20.491], [1.137, 1.057, 19.366], [7.778, 0.847, 20.438], [2.898, 4.172, 22.567], [0.491, 9.432, 24.572], [4.307, 9.43, 23.037], [3.734, 0.376, 18.722], [1.643, 0.68, 24.146], [1.758, 6.882, 18.54], [0.178, 7.684, 22.75], [7.716, 4.37, 20.363], [5.743, 9.434, 24.558], [8.182, 5.938, 24.498], [6.829, 9.445, 20.729], [8.152, 7.682, 22.543], [9.13, 0.598, 18.925], [6.861, 8.147, 18.492], [5.421, 0.684, 22.743], [10.197, 2.532, 18.923], [5.436, 9.484, 19.287], [4.258, 7.828, 18.846], [9.387, 9.443, 20.925], [5.208, 2.527, 16.879], [2.586, 7.358, 16.458], [0.564, 4.845, 16.111], [4.545, 1.273, 15.151], [9.044, 1.139, 14.349], [0.42, 5.367, 12.194], [9.075, 2.592, 15.381], [5.712, 4.408, 15.91], [1.257, 9.478, 17.484], [1.713, 8.202, 14.589], [4.426, 6.059, 16.793], [6.518, 0.192, 14.778], [10.234, 6.264, 16.624], [6.292, 0.746, 18.928], [6.283, 4.331, 18.68], [9.069, 4.314, 18.91], [7.634, 3.37, 15.347], [2.669, 10.496, 17.25], [7.994, 10.216, 14.216], [3.271, 9.155, 12.622], [0.779, 4.052, 17.601], [8.479, 7.566, 16.867]]}, "structure_after_r2SCAN": {"cell_angstrom": [10.5, 10.5, 30.0], "elements": "O O O O O Si Si O Si Si Si O Si Si O O O Si O Si Si O O Si Si Si O O O O O Si O O O O O O O O Si O O O Si O O O O O O O O Si O O O Si Si O Si Si Si O Si O Si O O O O O Hf O O O Hf O Hf O O O O O O O Hf O O O Hf Hf O O O O Hf O O O O O O Hf Hf O Hf O Hf O O Hf O O Hf Hf O O Hf O Hf O Hf O Hf O Hf O O Hf O Hf O O Hf O O O O O O O Hf Hf O O O Sm V Sm O O V Sm O O O O O O O O O V V O O Sm", "tags": "101011000000111100101101001100010011001110100001010111001011010010110110211222221212112212212221212111111112222111222112211211122212121221211211111111111111111111111111", "positions_angstrom": [[9.717, 7.263, 10.642], [6.463, 9.793, 5.426], [8.27, 5.904, 12.384], [7.145, 3.904, 5.806], [3.028, 4.341, 12.58], [9.348, 0.74, 9.191], [5.062, 9.721, 6.264], [4.737, 3.018, 6.349], [2.286, 0.317, 6.343], [1.471, 7.931, 7.612], [6.609, 5.971, 8.699], [3.157, 4.156, 8.079], [2.061, 5.459, 11.912], [9.57, 5.819, 11.381], [1.242, 8.153, 9.221], [5.055, 3.309, 13.943], [5.326, 6.929, 8.324], [5.747, 4.28, 6.541], [2.522, 6.821, 12.543], [3.699, 2.698, 7.539], [0.202, 8.558, 10.405], [4.866, 3.027, 11.244], [3.79, 0.089, 5.707], [4.606, 3.962, 12.553], [8.681, 3.822, 6.374], [6.807, 9.943, 8.693], [9.896, 9.905, 9.943], [5.63, 10.308, 12.348], [4.597, 8.189, 6.154], [6.177, 4.528, 8.092], [0.676, 4.201, 8.718], [3.916, 2.125, 10.259], [8.748, 3.639, 7.994], [8.982, 10.395, 5.486], [9.28, 9.09, 14.744], [6.727, 5.97, 10.283], [1.889, 9.407, 7.055], [8.011, 6.479, 7.978], [9.803, 2.134, 9.899], [7.706, 0.742, 9.139], [2.15, 4.191, 9.331], [4.516, 2.015, 8.758], [5.616, 5.289, 12.562], [9.978, 0.842, 7.702], [9.97, 1.032, 6.087], [5.452, 10.163, 7.803], [8.366, 7.775, 5.663], [2.447, 2.831, 10.172], [2.732, 6.909, 7.36], [0.878, 8.81, 11.858], [0.962, 0.732, 5.479], [3.561, 1.008, 13.38], [3.734, 0.617, 10.748], [2.075, 8.335, 12.885], [9.45, 2.54, 5.727], [2.49, 1.681, 7.217], [6.417, 7.753, 12.258], [7.912, 9.303, 6.004], [6.677, 9.256, 11.71], [6.558, 9.164, 10.09], [9.066, 6.73, 6.718], [6.748, 6.221, 11.863], [4.341, 6.862, 7.014], [4.889, 5.607, 6.11], [3.995, 0.028, 12.228], [9.337, 5.275, 6.036], [9.744, 3.624, 9.249], [8.113, 9.794, 12.297], [0.046, 7.358, 7.048], [2.358, 5.452, 10.306], [9.185, 4.65, 10.345], [7.828, 9.237, 7.638], [9.886, 9.803, 22.734], [1.332, 4.22, 19.488], [4.128, 4.364, 18.524], [0.499, 1.054, 22.454], [7.218, 8.053, 23.825], [6.066, 2.803, 24.264], [4.627, 2.801, 22.744], [3.258, 9.795, 24.206], [4.124, 2.697, 20.509], [0.814, 6.304, 24.27], [9.933, 8.139, 18.628], [6.067, 6.307, 24.264], [7.42, 6.368, 16.476], [9.58, 2.788, 20.479], [7.218, 4.554, 23.83], [3.257, 6.298, 24.218], [4.459, 9.835, 20.597], [0.5, 4.552, 22.457], [9.883, 2.804, 22.737], [3.175, 7.863, 20.06], [3.221, 1.052, 22.259], [5.747, 4.551, 22.448], [3.258, 2.794, 24.223], [1.861, 6.369, 20.591], [9.885, 6.304, 22.733], [2.914, 1.6, 16.087], [0.814, 2.801, 24.274], [9.551, 2.555, 16.634], [7.169, 6.515, 19.962], [1.961, 9.609, 20.162], [2.474, 5.45, 15.31], [5.58, 2.987, 18.601], [0.546, 6.122, 19.074], [7.024, 2.939, 20.238], [0.406, 10.022, 18.967], [5.748, 8.05, 22.439], [4.629, 6.3, 22.744], [3.224, 8.039, 22.258], [8.505, 2.807, 24.202], [8.399, 8.123, 20.106], [4.134, 9.785, 16.155], [4.403, 6.274, 20.605], [1.966, 8.049, 23.843], [1.965, 4.548, 23.85], [8.474, 4.553, 22.245], [10.573, 4.049, 14.617], [6.104, 6.628, 18.03], [8.474, 1.058, 22.245], [7.215, 1.054, 23.827], [9.635, 6.36, 20.585], [3.074, 0.893, 20.208], [8.505, 9.804, 24.195], [3.161, 4.655, 20.174], [1.48, 1.422, 19.107], [8.141, 1.177, 20.134], [3.222, 4.541, 22.266], [0.815, 9.801, 24.271], [4.631, 9.8, 22.736], [4.08, 0.685, 18.434], [1.967, 1.049, 23.845], [2.114, 7.292, 18.363], [0.502, 8.054, 22.449], [8.11, 4.671, 20.044], [6.067, 9.803, 24.257], [8.506, 6.307, 24.197], [7.157, 9.771, 20.438], [8.476, 8.051, 22.242], [9.493, 0.954, 18.615], [7.255, 8.453, 18.194], [5.745, 1.053, 22.442], [10.544, 2.87, 18.541], [5.799, 9.796, 18.98], [4.653, 8.114, 18.588], [9.693, 9.83, 20.622], [5.586, 2.752, 16.626], [2.927, 7.59, 16.25], [1.051, 4.863, 15.875], [5.08, 1.269, 14.908], [9.491, 1.32, 14.037], [0.442, 5.343, 12.12], [9.361, 2.829, 15.001], [6.007, 4.656, 15.544], [1.553, 9.83, 17.213], [1.835, 8.426, 14.452], [4.83, 6.362, 16.505], [7.14, 0.136, 14.775], [10.785, 6.239, 16.684], [6.654, 1.065, 18.648], [6.721, 4.627, 18.356], [9.484, 4.676, 18.589], [7.898, 3.531, 14.762], [3.019, 10.766, 16.981], [8.529, 10.338, 13.941], [3.4, 9.075, 12.354], [1.332, 3.732, 17.057], [9.027, 7.745, 16.512]]}, "notes_on_the_results": {"known_limit": "Where our DFT code holds a lanthanide's 4f shell in the core, it uses pslibrary's PAW files with an added f projector. That projector was set by agreement with VASP, so a repeat in VASP isn't wholly independent. "}, "run_times": ["melt and quench of 2 cells with the learned potential PET-MAD, 64 runs (168 atoms): 2,203 to 5,305 s each on 4 vCPUs (AMD EPYC, Intel Xeon).", "r²SCAN relaxation in our DFT code, 128 runs (168 atoms): 153 to 782 s each on 16 vCPUs (AMD EPYC, Intel Xeon).", "HSE06 single point in our DFT code, 4 runs (168 atoms): 536 to 917 s each on 16 vCPUs (AMD EPYC)."]}